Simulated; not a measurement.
{"formula": "Ag2BeSnSe4", "space_group": "I-4", "property": "point defect", "of": {"defect": "Se vacancy"}, "method": {"name": "r²SCAN+rVV10 supercell at one k-point, searched from several starting structures in PBEsol, corrected for its size, and set against HSE06's band edges", "program": "VASP 6.6.1, with our DFT code for the band edges and the permittivity, and pydefect 0.10.1 for the correction", "known_error": "Seven anion vacancies' levels were 0.6 eV from measured ones on average; formation energies were 0.5 eV off for Schottky and Frenkel pairs, nearly all in halides, and a like calculation of neutral oxygen vacancies was 0.8 eV off."}, "notes": ["Charges from +2 to 0 were calculated, in a supercell of 48 atoms whose images lie 10.9 Å apart. There, at one mean-value k-point, away from Γ, VASP relaxed seven defect structures with PBEsol, and then, with r²SCAN+rVV10, the best at each charge that the defect held. A relaxation stops, often at its first step in the second functional, once it is predicted to gain under 4 meV more in the first or 8 meV in the second, and that gain is counted. One that runs out of steps may have up to 50 meV left. The size correction (after Kumagai and Oba) uses a static permittivity of 10.9 to 11.1 by axis.", "The remaining notes are on the crystal's structure and ground state.", "r²SCAN+rVV10 puts Cu's and Ag's filled d levels too high, so such a compound's gap is typically 0.6 to 1.1 eV too narrow, and can close."], "caution": "Some of these results are doubtful; see the notes after them.", "structure": {"cell": {"a": 5.965, "c": 10.844}, "sites": [["Ag", "2a", 0, 0, 0], ["Ag", "2c", 0, 0.5, 0.25], ["Be", "2b", 0, 0, 0.5], ["Sn", "2d", 0, 0.5, 0.75], ["Se", "8g", 0.2159, 0.227, 0.6127]], "relaxed_in": "r²SCAN+rVV10", "starting_structure": "a calculated one from the Alexandria database"}, "values": {"host_band_gap_eV": 1.43, "stable_charges": [0], "further_charges_may_be_stable": true, "transition_levels": [], "formation_energy_with_fermi_level_at_valence_band_top_eV": {"0": 1.48}, "formation_energy_with_fermi_level_in_mid_gap_eV": 1.48, "growth_for_these_energies": {"favours_the_defect": "most", "chemical_potentials_from_elements_at_0_K_eV": {"Se": -0.19}, "in_equilibrium_with": ["the phases into which the crystal would decompose, in its place", "solid BeSe from the Materials Project", "solid Ag₈SnSe₆ from the Materials Project", "solid AgSnSe₂ from the Materials Project"]}, "opposite_growth": {"chemical_potentials_from_elements_at_0_K_eV": {"Se": -0.05}, "in_equilibrium_with": ["the phases into which the crystal would decompose, in its place", "solid BeSe from the Materials Project", "solid SnSe₂ from the Materials Project", "solid AgSe₂ (structure by analogy)"], "adds_to_formation_energy_eV": 0.14}}, "ground_state": {"method": "r²SCAN+rVV10", "program": "our DFT code", "energy_above_hull_meV_per_atom": 15, "magnetic_order": "none"}, "notes_on_the_results": {"notes": ["Aligned by the mean electrostatic potential, HSE06's valence-band top lies 0.36 eV below r²SCAN+rVV10's, and its conduction-band bottom 0.22 eV above r²SCAN+rVV10's, whose gap is 0.85 eV with the supercell's settings. These values leave out spin–orbit coupling, which narrows the ground state's gap by 0.04 eV. Unless it is said below, a deep level stays put while those edges move, so its depth changes by that edge's shift.", "The defect is neutral at every Fermi level, with no level in the gap. No positive state was found to be stable in the gap (though the crossing (+2/0) lies only 0.04 eV inside the valence band).", "At a charge of 0, its nearest Be (at first 2.23 Å away) moves about 0.7 Å outwards, its nearest Sn (at first 2.56 Å away) moves about 0.5 Å inwards, and its 2 nearest Ag (at first 2.64 Å away) move about 0.7 Å inwards.", "At a charge of +2 it or the atoms near it can rearrange, but the best such structure that was found misses being stable by 0.09 eV where it comes nearest: its nearest Be (at first 2.23 Å away) moves about 0.65 Å outwards, its nearest Sn (at first 2.56 Å away) moves about 0.15 Å outwards, and its 2 nearest Ag (at first 2.64 Å away) move about 0.6 Å outwards.", "These energies put the crystal 15 meV per atom above its competing phases of other formulas, which is within the functional's error, so it is taken as level with them, which narrows the chemical potentials' range or fixes them.", "No run was made at a negative charge, since the search stops where PBEsol shows no level of the defect's own for more electrons, so such a state isn't ruled out. Not every starting structure settled in the search for a distortion that traps an electron at a charge of +2, so a lower state at a charge of +1 may have been missed.", "These numbers aren't settled, and are only for information. With the Fermi level at the valence-band top, the formation energy came out at 1.56 eV at a charge of +2 and 1.85 eV at +1."]}, "run_times": {"this_property": ["Our DFT code, r²SCAN single point, 2 runs (8 atoms): 10 s (4×4×4 k-mesh) and 19 s (200 k-points) on 4 vCPUs (AMD EPYC).", "Our DFT code, r²SCAN single point with band energies, 3 runs (8 atoms): from 12 s (5×5×5 k-mesh, bands at 4 k-points) to 32 s (128 k-points, bands at 97 k-points) on 4 vCPUs (AMD EPYC), summing to 59 s.", "Our DFT code, HSE06 single point with band energies (8 atoms, 75 k-points, bands at 2 k-points): 68 s on 16 vCPUs (AMD EPYC).", "Our DFT code, r²SCAN DFPT Γ-point phonons, permittivity and Born charges with their ground state (8 atoms, 128 k-points, 9×9×9 k-mesh for the density and further k-points of its own for the field's response): 1.9 min on 16 vCPUs (AMD EPYC).", "pydefect, finite-size charge corrections, 6 runs: 2 to 3 s each on 4 vCPUs, summing to 13 s.", "Its runs, timed or not, include those on the perfect crystal, and any on an element, but not those behind its hull of competing phases."]}}